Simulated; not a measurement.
{"material": "amorphous SiO₂/largely crystalline HfO₂ with an oxide layer of 75% Sr and 25% Ti", "family": "dipole layers between amorphous silica and largely crystalline hafnia", "design": {"dopant": "Ti", "codopant": "Sr", "share": 75}, "added_cations_1e14_per_cm2": {"Sr": 5.44, "Ti": 1.81}, "method": "Learned potentials made this structure. NEP89 quenched the two films, and PET-MAD relaxed them, and then, with every mass set to 25 u, melted the middle of the stack at 5000 K, held it at 3200 K for 4.5 ps, cooled it to 1400 K in 9 ps and then to 100 K, and relaxed it. r²SCAN at 500 eV (PAW, Γ point, dipole correction) then relaxed it for up to 12 steps, towards 0.12 eV/Å. Atoms tagged 0 stayed where the potentials put them, and those tagged 2 moved as one body. The undoped stacks' and crystalline oxides' values were calculated beforehand in the DFT code, with the same PAW files. A threshold shift is the vacuum step of a blank, which is the same stack with a layer of HfO₂, less this stack's.", "check_against_measurements": "This method missed its check: for six elements, differences between mean shifts were 0.32 V off, where 0.25 was allowed and predicting no change gives 0.44. That supports a large change's direction, and not its size. The other quantities are unchecked. Measured with Sr alone, in other stacks: the most negative of five caps of unknown dose (Kirsch et al., Applied Physics Letters, 2008), whose shifts were 0.25 to 0.6 V in size (Sivasubramani et al., VLSI Symposium 2007). Measured with Ti alone, in other stacks: about +0.25 V for 1 nm of its oxide (Maeng et al., Applied Physics Letters 96, 082905, 2010).", "limits": "There is no silicon channel, gate metal or fixed charge, and the layer was put at the interface by hand. The potentials have no explicit long-range electrostatics. PET-MAD's energies favour large dipoles more than r²SCAN's do, so it probably exaggerates differences between layers. The slab's free faces can set its gap. The melt's height is fixed by an assumed volume for each oxide, which the added thickness mostly repeats.", "note": "This is one small glass. Its step scatters from glass to glass by 0.6 to 1.2 V, depending on the layer, so only the mean of many is a prediction. A state's shares are as the DFT code divides it among the atoms, and another division would give other shares.", "zero_of_the_shifts": "The blank only adds HfO₂ to HfO₂, which should shift nothing, yet its vacuum step lies 0.26 ± 0.05 V from that of the stack with no layer, for an unknown cause. So the zero of these shifts is unsure by about that much, and those from the blank were mostly more negative than the measured ones.", "threshold_shift_of_all_cells_V": {"mean": -0.927, "standard_error": 0.08, "cells": 128, "mean_from_the_stack_with_no_layer": -0.662}, "r2SCAN": {"vacuum_step_hafnia_less_silica_eV": -0.258, "slab_gap_eV": 3.728, "highest_filled_state_shares": {"O": 0.95, "Si": 0.04, "Hf": 0.0, "Sr": 0.01, "Ti": 0.0}, "lowest_empty_state_shares": {"O": 0.26, "Si": 0.03, "Hf": 0.01, "Sr": 0.02, "Ti": 0.67}, "threshold_shift_V": -1.745, "largest_force_left_eV_per_angstrom": 0.476, "dopants": {"Sr": {"effective_coordination_number": 4.9, "oxygen_bond_angstrom": 2.498, "share_of_its_oxygens_on_Si": 0.7, "share_of_its_oxygens_on_Hf": 0.37}, "Ti": {"effective_coordination_number": 3.89, "oxygen_bond_angstrom": 1.853, "share_of_its_oxygens_on_Si": 0.38, "share_of_its_oxygens_on_Hf": 0.38}}, "Si_O_Si_bridges": 41, "oxygens_on_one_Si": 14, "O_O_bonds": 0}, "structure_from_the_learned_potentials": {"cell_angstrom": [10.5, 10.5, 30.0], "elements": "O O Si O Si Si Si O O O O Si O O O O O O O Si O Si O Si O Si Si O O Si O Si O O O O O Si O O Si O Si Si O O Si O O O O Si Si O O O Si O Si O O O O O O O O Si O Si Si O Hf O O Hf O Hf O O Hf O Hf O O O O O Hf Hf O O Hf O O O O Hf O O Hf O O O O O O O Hf Hf O O O O Hf O Hf O Hf Hf O O Hf Hf Hf O O Hf O O Hf O Hf O O O O Hf O Hf O O O O O O Sr O Ti O O O Sr O Ti O Sr O Sr Sr Sr O", "tags": "011100011011011010010101011011011011110001000101111110110001100010011101221111111222212112211211212112111122122121222221122211212222211122112121111111111111111111", "positions_angstrom": [[1.367, 3.552, 9.5], [5.788, 5.496, 11.74], [5.895, 4.108, 10.756], [5.071, 2.808, 11.401], [2.68, 0.043, 7.705], [1.785, 3.06, 8.004], [7.221, 2.867, 6.389], [10.05, 6.402, 14.181], [9.101, 10.094, 11.392], [1.906, 1.447, 7.937], [6.605, 9.04, 11.694], [9.082, 6.725, 12.954], [5.672, 4.278, 9.092], [10.482, 9.743, 14.771], [7.55, 7.157, 13.344], [3.459, 10.0, 9.051], [5.049, 7.77, 13.185], [0.466, 3.497, 7.078], [2.461, 7.602, 9.03], [4.84, 4.994, 15.632], [6.526, 1.433, 5.987], [5.08, 9.109, 12.216], [8.234, 2.994, 7.741], [7.553, 10.136, 10.972], [9.153, 5.465, 7.011], [6.071, 6.456, 13.1], [1.437, 9.749, 14.014], [6.089, 9.77, 7.221], [7.052, 1.102, 11.33], [6.047, 2.592, 17.289], [8.081, 5.749, 9.329], [10.388, 9.123, 11.335], [8.686, 5.349, 12.178], [5.876, 3.805, 6.602], [3.41, 4.659, 15.003], [2.246, 0.639, 14.056], [5.824, 5.63, 14.455], [0.888, 4.055, 10.962], [10.291, 7.312, 8.324], [7.688, 7.738, 7.799], [4.943, 3.433, 7.912], [1.083, 9.762, 17.127], [8.811, 6.591, 8.132], [9.366, 3.856, 6.858], [3.839, 0.305, 6.557], [3.88, 8.673, 11.181], [5.399, 0.698, 6.954], [1.036, 9.678, 12.332], [8.853, 10.189, 16.973], [3.032, 6.582, 18.831], [0.513, 2.8, 11.916], [8.566, 4.9, 10.605], [7.975, 0.707, 15.913], [5.242, 8.067, 9.011], [7.482, 3.715, 10.815], [10.066, 4.687, 10.249], [3.756, 8.474, 9.583], [8.5, 3.417, 5.469], [6.584, 8.789, 8.389], [6.927, 10.206, 15.322], [1.875, 5.094, 11.614], [1.533, 9.385, 7.408], [3.312, 3.668, 7.702], [7.314, 9.8, 9.438], [4.941, 1.414, 17.338], [0.505, 9.265, 9.801], [5.182, 1.82, 8.144], [10.21, 9.392, 16.353], [6.502, 2.273, 13.616], [5.886, 1.63, 12.342], [1.046, 8.33, 8.587], [2.253, 8.427, 14.414], [8.295, 9.692, 22.997], [4.797, 0.627, 24.524], [8.282, 6.859, 20.64], [1.229, 0.078, 19.097], [1.411, 9.419, 20.813], [4.731, 5.406, 19.08], [6.55, 6.373, 18.917], [4.832, 9.421, 20.824], [10.008, 2.716, 20.328], [10.042, 5.56, 22.715], [1.29, 4.44, 23.001], [3.045, 0.304, 22.712], [3.043, 5.551, 22.706], [8.371, 1.584, 20.716], [10.045, 0.309, 22.704], [4.692, 1.648, 20.631], [1.359, 5.406, 19.058], [6.545, 7.027, 24.097], [1.293, 0.626, 24.525], [3.201, 9.244, 18.764], [4.718, 0.23, 19.133], [1.29, 3.068, 24.475], [1.376, 6.855, 20.617], [1.083, 2.341, 16.809], [4.79, 3.069, 24.479], [8.347, 5.42, 19.083], [3.042, 3.025, 22.518], [6.234, 3.642, 18.584], [6.525, 2.659, 20.475], [8.292, 5.879, 24.531], [9.71, 7.865, 16.391], [1.206, 4.154, 20.748], [10.002, 9.252, 19.111], [2.92, 1.233, 18.902], [10.043, 8.282, 22.518], [6.544, 8.28, 22.514], [6.544, 7.948, 20.383], [10.044, 7.03, 24.103], [4.794, 5.878, 24.52], [4.777, 6.863, 20.578], [10.045, 3.033, 22.517], [8.2, 4.117, 20.714], [3.045, 7.024, 24.093], [3.044, 8.277, 22.51], [10.046, 1.776, 24.099], [6.546, 0.308, 22.707], [6.545, 1.774, 24.102], [2.943, 2.721, 20.36], [1.191, 1.614, 20.603], [8.295, 0.626, 24.524], [1.294, 9.691, 22.996], [3.044, 1.774, 24.103], [10.078, 7.87, 20.486], [4.878, 4.184, 20.799], [8.294, 8.321, 24.47], [3.088, 8.025, 20.398], [4.793, 8.319, 24.468], [8.296, 3.068, 24.472], [4.794, 4.436, 23.0], [6.545, 5.555, 22.709], [8.294, 4.443, 23.002], [10.066, 6.421, 19.024], [6.592, 1.097, 19.175], [8.2, 9.383, 20.908], [1.296, 8.32, 24.469], [4.795, 9.69, 22.996], [6.651, 9.139, 18.736], [8.334, 0.04, 19.263], [1.296, 5.878, 24.526], [9.889, 3.877, 18.579], [6.539, 3.029, 22.521], [8.359, 5.735, 17.028], [7.523, 1.997, 16.91], [9.229, 1.546, 15.298], [8.925, 2.939, 13.407], [4.814, 6.026, 16.885], [9.943, 5.933, 16.147], [3.05, 4.056, 18.835], [4.842, 0.252, 12.487], [9.854, 7.67, 11.846], [7.113, 7.948, 16.563], [9.976, 1.29, 18.739], [9.961, 2.73, 16.804], [1.075, 5.85, 16.969], [2.36, 1.273, 11.731], [5.487, 3.567, 16.107], [2.691, 7.809, 16.766], [2.102, 6.118, 13.618], [3.156, 2.191, 15.774], [9.879, 4.105, 15.573]]}, "structure_after_r2SCAN": {"cell_angstrom": [10.5, 10.5, 30.0], "elements": "O O Si O Si Si Si O O O O Si O O O O O O O Si O Si O Si O Si Si O O Si O Si O O O O O Si O O Si O Si Si O O Si O O O O Si Si O O O Si O Si O O O O O O O O Si O Si Si O Hf O O Hf O Hf O O Hf O Hf O O O O O Hf Hf O O Hf O O O O Hf O O Hf O O O O O O O Hf Hf O O O O Hf O Hf O Hf Hf O O Hf Hf Hf O O Hf O O Hf O Hf O O O O Hf O Hf O O O O O O Sr O Ti O O O Sr O Ti O Sr O Sr Sr Sr O", "tags": "011100011011011010010101011011011011110001000101111110110001100010011101221111111222212112211211212112111122122121222221122211212222211122112121111111111111111111", "positions_angstrom": [[1.367, 3.552, 9.5], [5.467, 5.552, 11.664], [5.673, 4.147, 10.774], [4.851, 2.832, 11.374], [2.68, 0.043, 7.705], [1.785, 3.06, 8.004], [7.221, 2.867, 6.389], [9.866, 6.376, 14.024], [9.044, 10.258, 11.325], [1.906, 1.447, 7.937], [6.565, 9.126, 11.73], [8.947, 6.712, 12.77], [5.672, 4.278, 9.092], [10.167, 9.67, 14.521], [7.391, 6.999, 13.165], [3.459, 10.0, 9.051], [4.972, 7.84, 13.208], [0.466, 3.497, 7.078], [2.461, 7.602, 9.03], [4.464, 4.934, 15.394], [6.526, 1.433, 5.987], [5.037, 9.172, 12.244], [8.234, 2.994, 7.741], [7.48, 10.216, 10.96], [9.153, 5.465, 7.011], [5.863, 6.453, 13.035], [1.197, 9.723, 13.92], [6.089, 9.77, 7.221], [6.863, 1.164, 11.2], [5.61, 2.491, 17.05], [8.081, 5.749, 9.329], [10.263, 9.193, 11.268], [8.781, 5.341, 11.946], [5.876, 3.805, 6.602], [3.105, 4.625, 14.609], [1.995, 0.609, 14.033], [5.578, 5.622, 14.368], [0.647, 4.036, 10.864], [10.291, 7.312, 8.324], [7.688, 7.738, 7.799], [4.943, 3.433, 7.912], [0.635, 9.732, 16.887], [8.811, 6.591, 8.132], [9.366, 3.856, 6.858], [3.839, 0.305, 6.557], [3.874, 8.685, 11.173], [5.399, 0.698, 6.954], [0.938, 9.693, 12.24], [8.393, 10.113, 16.654], [2.565, 6.537, 18.615], [0.706, 2.954, 12.046], [8.434, 4.724, 10.508], [7.575, 0.66, 15.578], [5.242, 8.067, 9.011], [7.225, 3.767, 10.942], [9.652, 3.798, 10.164], [3.756, 8.474, 9.583], [8.5, 3.417, 5.469], [6.584, 8.789, 8.389], [6.579, 10.164, 14.887], [1.105, 5.493, 11.223], [1.533, 9.385, 7.408], [3.312, 3.668, 7.702], [7.314, 9.8, 9.438], [4.479, 1.331, 17.059], [0.505, 9.265, 9.801], [5.182, 1.82, 8.144], [9.787, 9.34, 16.09], [6.434, 2.342, 13.51], [5.753, 1.674, 12.287], [1.046, 8.33, 8.587], [2.002, 8.384, 14.27], [7.802, 9.648, 22.728], [4.304, 0.583, 24.256], [7.8, 6.824, 20.367], [0.747, 0.05, 18.839], [0.924, 9.379, 20.538], [4.257, 5.371, 18.84], [6.066, 6.348, 18.644], [4.358, 9.378, 20.56], [9.508, 2.674, 20.084], [9.549, 5.516, 22.447], [0.797, 4.397, 22.732], [2.552, 0.26, 22.444], [2.55, 5.507, 22.438], [7.882, 1.529, 20.464], [9.552, 0.265, 22.436], [4.216, 1.603, 20.368], [0.891, 5.379, 18.839], [6.052, 6.983, 23.829], [0.8, 0.582, 24.257], [2.739, 9.204, 18.514], [4.238, 0.19, 18.883], [0.797, 3.024, 24.207], [0.892, 6.821, 20.374], [0.63, 2.343, 16.692], [4.296, 3.025, 24.211], [7.866, 5.398, 18.825], [2.549, 2.981, 22.25], [5.789, 3.576, 18.314], [6.046, 2.62, 20.222], [7.799, 5.836, 24.263], [9.275, 7.823, 16.138], [0.714, 4.103, 20.489], [9.513, 9.233, 18.843], [2.445, 1.202, 18.64], [9.55, 8.238, 22.25], [6.05, 8.237, 22.246], [6.057, 7.913, 20.12], [9.551, 6.986, 23.835], [4.301, 5.834, 24.252], [4.304, 6.818, 20.34], [9.552, 2.989, 22.249], [7.712, 4.077, 20.453], [2.552, 6.98, 23.825], [2.551, 8.233, 22.242], [9.552, 1.732, 23.83], [6.052, 0.264, 22.439], [6.052, 1.73, 23.834], [2.46, 2.676, 20.096], [0.692, 1.572, 20.324], [7.802, 0.582, 24.256], [0.801, 9.647, 22.728], [2.551, 1.73, 23.835], [9.595, 7.841, 20.218], [4.401, 4.131, 20.526], [7.8, 8.277, 24.202], [2.613, 7.988, 20.15], [4.3, 8.275, 24.2], [7.803, 3.024, 24.204], [4.3, 4.392, 22.732], [6.052, 5.512, 22.44], [7.801, 4.399, 22.734], [9.598, 6.395, 18.762], [6.116, 1.101, 18.873], [7.699, 9.344, 20.631], [0.803, 8.276, 24.201], [4.302, 9.646, 22.728], [6.171, 9.115, 18.456], [7.836, 0.003, 19.007], [0.803, 5.835, 24.258], [9.379, 3.846, 18.342], [6.046, 2.985, 22.253], [7.91, 5.722, 16.778], [7.064, 1.891, 16.603], [8.892, 1.486, 15.088], [8.85, 2.95, 13.264], [4.306, 5.936, 16.656], [9.546, 5.891, 15.95], [2.574, 4.011, 18.579], [4.727, 0.302, 12.459], [9.615, 7.789, 11.742], [6.704, 7.908, 16.31], [9.462, 1.265, 18.457], [9.501, 2.676, 16.65], [0.677, 5.799, 16.75], [2.32, 1.269, 11.748], [5.045, 3.49, 15.878], [2.322, 7.758, 16.569], [1.759, 6.129, 13.327], [2.687, 2.266, 15.678], [9.437, 4.065, 15.397]]}, "run_times": ["melt and quench of 2 cells with the learned potential PET-MAD, 64 runs (162 atoms): 2,042 to 5,028 s each on 4 vCPUs (AMD EPYC, Intel Xeon).", "r²SCAN relaxation, 128 runs (162 atoms): 118 to 1,230 s each on 16 vCPUs (AMD EPYC, Intel Xeon).", "HSE06 single point, 4 runs (162 atoms): 370 to 527 s each on 16 vCPUs (AMD EPYC)."]}